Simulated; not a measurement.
{"material": "amorphous Al₀.₅Mg₀.₅O₁.₀₇N₀.₁₂ on 4H-SiC", "family": "amorphous insulators on GaN and silicon carbide", "design": {"channel": "4H-SiC", "host": "Al", "guest": "Mg", "share": 0.5, "nitrogen": 0.1}, "what": "one cell of amorphous Al₀.₅Mg₀.₅O₁.₀₇N₀.₁₂", "formula": "Al29Mg29N7O62", "method": "Quenched from the melt with the learned potential PET-MAD, which also gave the vibrations, and relaxed with its cell in r²SCAN (our DFT code). The gap with vibrations is from one snapshot, so its difference from the gap at rest is noisy. A gap is at Γ. It passes over one filled level for every 20 anions, and up to as many empty ones that are spread over fewer than ten atoms. The optical permittivity is from r²SCAN in VASP.", "check_against_measurements": {"summary": "Barriers for holes were compared with 18 photoemission values from three groups, mostly of simple oxides on GaN. A change of insulator within one group's values was 0.63 eV off, against 1.03 eV for predicting no change, but among the metal oxides alone it was hardly better than predicting no change. Barriers for electrons failed the same check (1.6 eV off, no better than no change), and oxynitrides, the interface's own dipole and the other properties are unchecked.", "properties": {"barrier for holes": {"bar": "missed, with an error in a change of 0.63 eV, where 0.5 was allowed and predicting no change gives 1.03", "least_change_taken_as_resolved": "0.65 eV"}}, "failed": {"barrier for electrons": "an error in a change of 1.63 eV, against a bar of 0.50 and 1.60 for predicting no change"}}, "known_limit": "Against 12 measured cases on GaN and SiC, ten of this method's conduction edges were within about 0.8 eV, as often high as low. MgO's was about 3 eV too low, and that of an oxide of Al and Ti 1.5 eV too high. So a change in the barrier for electrons between insulators was no better than predicting none.", "caveats": ["By our own rule, a cell is partly crystallised if its cations' strongest Bragg peak is over half a perfect crystal's. Glassy ones have 0.15 to 0.4 of it, and some lie between.", "The hybrid's gaps of these glasses can miss those of real films by about 2 eV either way. Silica's is 9.9 eV against a measured 8.9 (Afanas'ev and Stesmans, 2000), and MgO's barriers on GaN are 2.3 eV for holes and 0.1 for electrons, against a measured 1.2 and 2.8 (Supardan and colleagues, 2019)."], "quench_ps": 14.1, "partly_crystallised": false, "density_g_cm3": 2.863, "optical_permittivity_zz": 2.831, "gap_ev": {"r2scan": 3.39, "hse06": 4.26, "dielectric_dependent_pbe0": 5.889, "dielectric_dependent_pbe0_with_vibrations": 5.629}, "cations": {"Al": {"anions_around": 4.207, "median_bond_angstrom": 1.805}, "Mg": {"anions_around": 4.517, "median_bond_angstrom": 2.016}}, "largest_force_left_ev_angstrom": 0.027, "structure_from_learned_potential": {"lattice_angstrom": [[11.432, 0.0, 0.0], [0.0, 11.432, 0.0], [0.0, 0.0, 11.432]], "sites_fractional": [["Al", 0.7082, 0.8625, 0.6812], ["N", 0.2094, 0.805, 0.6636], ["O", 0.0525, 0.3559, 0.5456], ["Mg", 0.1001, 0.8794, 0.1072], ["Al", 0.3774, 0.4422, 0.2534], ["Al", 0.8261, 0.5441, 0.3809], ["O", 0.2484, 0.1014, 0.8845], ["Al", 0.5743, 0.0479, 0.3629], ["O", 0.1259, 0.2937, 0.1741], ["O", 0.814, 0.7014, 0.4001], ["O", 0.0235, 0.0198, 0.7942], ["O", 0.387, 0.9961, 0.6771], ["Mg", 0.6943, 0.4465, 0.1863], ["O", 0.806, 0.3263, 0.9387], ["Al", 0.3954, 0.3458, 0.0065], ["O", 0.8286, 0.5151, 0.5462], ["Al", 0.0885, 0.5091, 0.4759], ["O", 0.2344, 0.4454, 0.4858], ["N", 0.1845, 0.6551, 0.4199], ["Mg", 0.9803, 0.3627, 0.9257], ["O", 0.6897, 0.4448, 0.3629], ["Al", 0.1595, 0.4292, 0.1082], ["Mg", 0.8545, 0.9456, 0.1274], ["O", 0.4289, 0.8191, 0.4832], ["O", 0.4748, 0.0079, 0.2499], ["O", 0.0008, 0.9565, 0.2454], ["O", 0.4582, 0.4209, 0.1232], ["Mg", 0.1943, 0.2032, 0.0211], ["Mg", 0.2695, 0.0898, 0.5777], ["Al", 0.2016, 0.6718, 0.2615], ["O", 0.7298, 0.0088, 0.6297], ["O", 0.3873, 0.7375, 0.8363], ["Mg", 0.5011, 0.5462, 0.9938], ["Mg", 0.4526, 0.685, 0.2348], ["Mg", 0.9209, 0.7088, 0.5405], ["N", 0.5392, 0.3433, 0.5129], ["Al", 0.7087, 0.975, 0.9079], ["Al", 0.0548, 0.5935, 0.7524], ["Mg", 0.351, 0.9066, 0.3441], ["O", 0.7624, 0.8548, 0.8283], ["Al", 0.5035, 0.7204, 0.5762], ["O", 0.3734, 0.2898, 0.2909], ["O", 0.2418, 0.3769, 0.9861], ["Al", 0.9582, 0.0686, 0.9398], ["Mg", 0.4613, 0.8945, 0.8099], ["Al", 0.7577, 0.2399, 0.8126], ["O", 0.3184, 0.3508, 0.6908], ["O", 0.5888, 0.2035, 0.3205], ["Al", 0.1534, 0.7918, 0.5075], ["O", 0.6034, 0.7641, 0.2273], ["Al", 0.2098, 0.3187, 0.585], ["O", 0.2883, 0.2242, 0.4811], ["Mg", 0.7275, 0.6843, 0.1153], ["O", 0.9832, 0.4669, 0.7981], ["O", 0.0577, 0.1588, 0.3447], ["N", 0.2271, 0.9464, 0.4686], ["O", 0.0109, 0.8263, 0.4632], ["Mg", 0.2835, 0.4402, 0.8242], ["O", 0.153, 0.1842, 0.659], ["Al", 0.7316, 0.6008, 0.6315], ["O", 0.4118, 0.6626, 0.0668], ["Al", 0.0385, 0.1031, 0.1997], ["O", 0.6544, 0.5389, 0.0502], ["O", 0.6987, 0.943, 0.0533], ["O", 0.9357, 0.0549, 0.5275], ["Al", 0.3169, 0.5761, 0.4706], ["Al", 0.1315, 0.1329, 0.7977], ["O", 0.2396, 0.5172, 0.2067], ["Mg", 0.4917, 0.353, 0.6962], ["Al", 0.3283, 0.8879, 0.5839], ["O", 0.4483, 0.4217, 0.8834], ["O", 0.9886, 0.7233, 0.8013], ["Mg", 0.5507, 0.9066, 0.1275], ["O", 0.3743, 0.6274, 0.6097], ["O", 0.5615, 0.8238, 0.6785], ["O", 0.1664, 0.0601, 0.1181], ["O", 0.434, 0.9041, 0.998], ["N", 0.7054, 0.9577, 0.3806], ["O", 0.0389, 0.5941, 0.5988], ["O", 0.6361, 0.1882, 0.0548], ["O", 0.3078, 0.7811, 0.2376], ["O", 0.8095, 0.0953, 0.8748], ["O", 0.7853, 0.2058, 0.4585], ["Mg", 0.5002, 0.1874, 0.1742], ["Al", 0.7874, 0.0483, 0.4834], ["O", 0.209, 0.8411, 0.9761], ["Mg", 0.5349, 0.1591, 0.9181], ["Mg", 0.9436, 0.4095, 0.2157], ["Mg", 0.8949, 0.0773, 0.6924], ["O", 0.0188, 0.4713, 0.0658], ["O", 0.2019, 0.5819, 0.7953], ["O", 0.8059, 0.3188, 0.1872], ["Mg", 0.2065, 0.2454, 0.3259], ["Mg", 0.9528, 0.6298, 0.1027], ["O", 0.0727, 0.7184, 0.1872], ["O", 0.9779, 0.4881, 0.3656], ["O", 0.9089, 0.1259, 0.0933], ["O", 0.7514, 0.5838, 0.7837], ["O", 0.8404, 0.6625, 0.9811], ["Mg", 0.7687, 0.5057, 0.9313], ["O", 0.9724, 0.9267, 0.9976], ["Mg", 0.9625, 0.2211, 0.4788], ["Mg", 0.0954, 0.8574, 0.8308], ["Al", 0.3493, 0.7716, 0.9836], ["Al", 0.6685, 0.2947, 0.4198], ["O", 0.4939, 0.0967, 0.4887], ["O", 0.0464, 0.2051, 0.9157], ["Mg", 0.9617, 0.7894, 0.3041], ["N", 0.6028, 0.607, 0.5486], ["Al", 0.4398, 0.2407, 0.4352], ["O", 0.7973, 0.7458, 0.6431], ["Al", 0.8373, 0.7146, 0.8345], ["Al", 0.5586, 0.4946, 0.4512], ["Mg", 0.2929, 0.9997, 0.008], ["Al", 0.7241, 0.8085, 0.3204], ["N", 0.4351, 0.5474, 0.3576], ["O", 0.6062, 0.2428, 0.7777], ["O", 0.8599, 0.2511, 0.7012], ["O", 0.4007, 0.1959, 0.03], ["O", 0.8272, 0.7986, 0.2013], ["Al", 0.7827, 0.2271, 0.0714], ["O", 0.8293, 0.5559, 0.2144], ["Mg", 0.0569, 0.9923, 0.4207], ["O", 0.5805, 0.0162, 0.8333], ["Mg", 0.9225, 0.4065, 0.6495], ["Al", 0.2909, 0.6869, 0.7281], ["Mg", 0.5518, 0.0652, 0.6558]]}, "structure_after_r2scan": {"lattice_angstrom": [[11.535, 0.11, -0.146], [0.11, 11.428, 0.0], [-0.146, 0.0, 11.344]], "sites_fractional": [["Al", 0.7135, 0.8608, 0.6803], ["N", 0.2085, 0.8037, 0.6641], ["O", 0.0536, 0.3556, 0.5401], ["Mg", 0.1036, 0.8779, 0.1063], ["Al", 0.3759, 0.4427, 0.254], ["Al", 0.8255, 0.544, 0.3797], ["O", 0.2447, 0.1013, 0.8882], ["Al", 0.5735, 0.0494, 0.3586], ["O", 0.1249, 0.2984, 0.1748], ["O", 0.8114, 0.701, 0.4014], ["O", 0.0228, 0.0191, 0.7938], ["O", 0.3832, 0.9933, 0.6768], ["Mg", 0.6949, 0.444, 0.1873], ["O", 0.8102, 0.329, 0.9414], ["Al", 0.3905, 0.3439, 0.0057], ["O", 0.8315, 0.5121, 0.5437], ["Al", 0.0905, 0.5113, 0.4746], ["O", 0.235, 0.4459, 0.4891], ["N", 0.1836, 0.6552, 0.419], ["Mg", 0.9804, 0.3636, 0.9247], ["O", 0.686, 0.4451, 0.3643], ["Al", 0.1573, 0.4317, 0.1069], ["Mg", 0.8551, 0.944, 0.1256], ["O", 0.426, 0.819, 0.4855], ["O", 0.4722, 0.0078, 0.2473], ["O", 0.0007, 0.9547, 0.2464], ["O", 0.456, 0.4154, 0.1254], ["Mg", 0.1896, 0.203, 0.0242], ["Mg", 0.2642, 0.0881, 0.5791], ["Al", 0.202, 0.672, 0.26], ["O", 0.7332, 0.0057, 0.6268], ["O", 0.3938, 0.7398, 0.8352], ["Mg", 0.4951, 0.5422, 0.9974], ["Mg", 0.4518, 0.689, 0.2375], ["Mg", 0.9214, 0.7085, 0.5403], ["N", 0.5368, 0.3439, 0.5129], ["Al", 0.7104, 0.9773, 0.905], ["Al", 0.0616, 0.5928, 0.753], ["Mg", 0.3485, 0.9101, 0.345], ["O", 0.7637, 0.8533, 0.8297], ["Al", 0.5045, 0.721, 0.5788], ["O", 0.3694, 0.291, 0.2931], ["O", 0.2373, 0.3742, 0.9868], ["Al", 0.9577, 0.0677, 0.9394], ["Mg", 0.4623, 0.8982, 0.8146], ["Al", 0.7603, 0.2449, 0.813], ["O", 0.3173, 0.3443, 0.6918], ["O", 0.5879, 0.204, 0.3203], ["Al", 0.1514, 0.7904, 0.5074], ["O", 0.6037, 0.7644, 0.2263], ["Al", 0.2081, 0.3166, 0.584], ["O", 0.2867, 0.2211, 0.4816], ["Mg", 0.7242, 0.6824, 0.1156], ["O", 0.0064, 0.4587, 0.7935], ["O", 0.0564, 0.1595, 0.3434], ["N", 0.2227, 0.9453, 0.4685], ["O", 0.0085, 0.826, 0.4644], ["Mg", 0.2753, 0.4347, 0.8227], ["O", 0.1492, 0.1835, 0.659], ["Al", 0.7364, 0.5969, 0.6297], ["O", 0.4105, 0.6627, 0.0693], ["Al", 0.0363, 0.0992, 0.1998], ["O", 0.6495, 0.5381, 0.0506], ["O", 0.6985, 0.9471, 0.0517], ["O", 0.9354, 0.0557, 0.5264], ["Al", 0.3165, 0.575, 0.4716], ["Al", 0.1279, 0.1325, 0.7987], ["O", 0.2393, 0.519, 0.2041], ["Mg", 0.4899, 0.3541, 0.6959], ["Al", 0.3237, 0.8849, 0.5847], ["O", 0.4398, 0.4222, 0.8849], ["O", 0.9911, 0.7193, 0.8062], ["Mg", 0.5539, 0.9102, 0.1266], ["O", 0.3773, 0.6276, 0.611], ["O", 0.5655, 0.8326, 0.6745], ["O", 0.1661, 0.06, 0.1227], ["O", 0.4353, 0.9035, 0.9975], ["N", 0.7062, 0.9599, 0.3757], ["O", 0.042, 0.5957, 0.5984], ["O", 0.6398, 0.1966, 0.0565], ["O", 0.3039, 0.7832, 0.2393], ["O", 0.8095, 0.0962, 0.8721], ["O", 0.7836, 0.2063, 0.4591], ["Mg", 0.504, 0.1969, 0.1711], ["Al", 0.7877, 0.0487, 0.4811], ["O", 0.212, 0.8422, 0.9752], ["Mg", 0.5407, 0.1667, 0.9158], ["Mg", 0.9476, 0.4089, 0.2156], ["Mg", 0.8935, 0.08, 0.6915], ["O", 0.0163, 0.4743, 0.0649], ["O", 0.2083, 0.5853, 0.7981], ["O", 0.8113, 0.3192, 0.1916], ["Mg", 0.2044, 0.2446, 0.3247], ["Mg", 0.9487, 0.6311, 0.1053], ["O", 0.0723, 0.7187, 0.1848], ["O", 0.9789, 0.4947, 0.3637], ["O", 0.9098, 0.1254, 0.0933], ["O", 0.7633, 0.5764, 0.7817], ["O", 0.835, 0.661, 0.9818], ["Mg", 0.762, 0.5058, 0.9344], ["O", 0.973, 0.9262, 0.9983], ["Mg", 0.9607, 0.2213, 0.4755], ["Mg", 0.0972, 0.8558, 0.8283], ["Al", 0.3517, 0.7724, 0.9821], ["Al", 0.6649, 0.2951, 0.4222], ["O", 0.4934, 0.0941, 0.4848], ["O", 0.0429, 0.2034, 0.9169], ["Mg", 0.9641, 0.7895, 0.3025], ["N", 0.6039, 0.6068, 0.5515], ["Al", 0.4367, 0.2405, 0.4376], ["O", 0.8009, 0.7418, 0.6459], ["Al", 0.8405, 0.7115, 0.8343], ["Al", 0.5572, 0.4951, 0.453], ["Mg", 0.2953, 0.0009, 0.0125], ["Al", 0.7254, 0.8098, 0.3187], ["N", 0.4323, 0.549, 0.3588], ["O", 0.6111, 0.2574, 0.7849], ["O", 0.862, 0.2544, 0.7037], ["O", 0.4043, 0.1944, 0.0267], ["O", 0.827, 0.7976, 0.2005], ["Al", 0.7858, 0.2298, 0.0739], ["O", 0.8247, 0.5559, 0.2139], ["Mg", 0.0543, 0.992, 0.4213], ["O", 0.5808, 0.0205, 0.8303], ["Mg", 0.9286, 0.4048, 0.6491], ["Al", 0.2949, 0.6865, 0.7293], ["Mg", 0.5475, 0.039, 0.6448]]}, "run_times": ["r²SCAN and HSE06 on the channel's crystal in our DFT code (8 atoms): 8 s on 16 vCPUs (Intel Xeon).", "melt, quench and vibrations of the glass with PET-MAD, 6 runs (127 atoms): 1,495 to 3,050 s each on 4 vCPUs (AMD EPYC, Intel Xeon).", "r²SCAN relaxation of the glass in our DFT code, 6 runs (127 atoms): 108 to 503 s each on 16 vCPUs (Intel Xeon).", "levels of the glass in our DFT code, once with HSE06 and twice with dielectric-dependent PBE0, 6 runs (127 atoms): 316 to 411 s each on 16 vCPUs (Intel Xeon).", "melt and quench of the insulator on the channel with PET-MAD, 10 runs (302 atoms): 860 to 1,791 s each on 16 vCPUs (AMD EPYC, Intel Xeon).", "r²SCAN relaxation of the stack in our DFT code, 10 runs (398 atoms): 168 to 480 s each on 16 vCPUs (Intel Xeon)."]}